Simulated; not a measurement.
{"formula": "SrCa3Sn4O12", "space_group": "Pm", "property": "elastic stiffness", "method": {"name": "r²SCAN, from the stresses under strains of about 1% with the atoms relaxed, at 0 K", "program": "dft", "known_error": "In our tests of r²SCAN on semiconductors and insulators without moments, the bulk modulus was typically 6% from the measured one (167 crystals), and the shear modulus 4%, mostly too high (57)."}, "notes": ["The constants are the independent ones, in Voigt's notation, with x along a and y in the plane of a and b.", "The first three moduli are a polycrystal's, as Hill's means of Reuss's and Voigt's bounds, and they give the sound speeds and the Debye temperature. The hydrostatic bulk modulus is a single crystal's, in the limit of zero pressure. The minimum conductivity is Cahill's estimate of what vibrations alone would carry in the same solid fully disordered, at high temperature, and isn't the crystal's.", "An elastically stable crystal can still have unstable vibrations.", "The values leave out spin–orbit coupling.", "The remaining notes are on the crystal's structure and ground state.", "The gap in r²SCAN is typically 20 to 30% too narrow, by our tests."], "values": {"bulk_modulus_GPa": 165, "shear_modulus_GPa": 87.5, "young_modulus_GPa": 223, "poisson_ratio": 0.27, "elastically_stable": true, "elastic_constants_GPa": {"C11": 265, "C12": 103, "C13": 119, "C22": 282, "C23": 102, "C33": 288, "C44": 98.1, "C55": 88.8, "C66": 82.0, "C15": -4.0, "C25": -0.3, "C35": -1.5, "C46": 0.6}, "density_g_per_cm3": 5.76, "hydrostatic_bulk_modulus_GPa": 165, "bulk_modulus_bounds_GPa": [165, 165], "shear_modulus_bounds_GPa": [87.2, 87.8], "universal_anisotropy_index": 0.04, "bulk_over_shear_modulus": 1.88, "young_moduli_along_x_y_z_GPa": [200, 228, 222], "linear_compressibilities_along_x_y_z_per_TPa": [2.13, 2.09, 1.85], "longitudinal_sound_speed_km_per_s": 6.99, "transverse_sound_speed_km_per_s": 3.9, "mean_sound_speed_km_per_s": 4.34, "debye_temperature_K": 555, "minimum_lattice_thermal_conductivity_W_per_m_K": 1.5}, "structure": {"cell": {"a": 5.567, "b": 7.949, "c": 5.7, "beta": 90.04}, "sites": [["Sr", "1a", -0.0007, 0, 0.0026], ["Ca", "1a", 0.474, 0, 0.4919], ["Ca", "1b", 0.5001, 0.5, 0.5897], ["Ca", "1b", 0.9777, 0.5, 0.0977], ["Sn", "2c", 0.4888, 0.2528, 0.0423], ["Sn", "2c", 0.9898, 0.252, 0.5448], ["O", "1a", 0.5668, 0, 0.0809], ["O", "1a", 0.8897, 0, 0.561], ["O", "1b", 0.0889, 0.5, 0.5109], ["O", "1b", 0.3877, 0.5, 1.0008], ["O", "2c", 0.1962, 0.2086, 0.2527], ["O", "2c", 0.2927, 0.1997, 0.7427], ["O", "2c", 0.6938, 0.305, 0.3367], ["O", "2c", 0.7903, 0.3024, 0.8414]], "relaxed_in": "r²SCAN", "starting_structure": "a calculated one from the Materials Project"}, "ground_state": {"method": "r²SCAN", "program": "dft", "energy_above_hull_meV_per_atom": 8, "magnetic_order": "none"}, "run_times": {"this_property": ["r²SCAN relaxation in a fixed cell for the elastic constants, 9 runs (20 atoms, 72 k-points): from 16 s (2 steps) to 29 s (4 steps) on 16 vCPUs (AMD EPYC), summing to 3.4 min."]}}